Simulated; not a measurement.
{"formula": "PbMnO3", "space_group": "P2/c", "property": "orbital make-up of the electronic states", "method": {"name": "r²SCAN+U+rVV10 (U = 1.7 eV on Mn), with Löwdin's projections of the states", "program": "our DFT code", "known_error": "In our tests on eleven compounds of Cr to Ni, VASP's U, which acts on other orbitals than our DFT code's, gave the d states 1 to 9 points more of the valence edge, in one made the lowest empty state another band's, and moved the d states' centre up by up to 0.4 eV and the anion's p down by up to 0.6 in the five where those were compared, while another choice of orbitals often changes a share by 10 to 60% of itself."}, "notes": ["Our DFT code projects the states on free atoms' orbitals, made orthogonal by Löwdin's method, and our own script averages over energy, so counts and shares are approximate.", "A shell's centre is the mean energy of the middle 80% of its filled states, over all its element's atoms, and its marks are the means around their 10% and 90% points. Its count includes its share of the bonds, so a formally empty shell has one too.", "What a shell has below the lowest energy that is counted, as in the 2s bands of N, O and F, is left out, so its count can be short.", "Energies are from the Fermi level, and states are counted down to −12 eV, or −17 for Pb 6s. A shell may have gaps between its marks, so its centre is a mean and needn't be a level. Weight in a distant band can pull a mark far out, and the centre too.", "The U lowers the filled states of the shell that it acts on and raises the empty ones, so these figures depend on its size.", "Densities of states are of both spins, and are converged to about 5%, except beside narrow peaks and in dips. Those at the Fermi level are averaged over about 0.1 eV, so beside a steep edge they take in its tail.", "The rest of the states lies in shells that aren't named, such as most elements' outer s, or in no orbital, as between the atoms. Most metals' empty p shells aren't projected on, so their neighbours' counts and shares take in part of that weight.", "These states are calculated without spin–orbit coupling, which would split Pb 6p.", "The remaining notes are on the crystal's structure and ground state.", "r²SCAN+U+rVV10 can choose the wrong magnetic order, or give one to a crystal that really has none."], "caution": "The crystal's structure or ground state is in some doubt; see the notes after the results.", "values": {"filled_shells": {"Pb 6s": {"electrons_per_atom": 1.7, "centre_eV": -5.91, "lower_mark_eV": -8.0, "upper_mark_eV": -0.8}, "Pb 6p": {"electrons_per_atom": 1.1, "centre_eV": -2.8, "lower_mark_eV": -5.0, "upper_mark_eV": -0.7}, "Mn 3d": {"electrons_per_atom": 4.8, "centre_eV": -5.43, "lower_mark_eV": -7.6, "upper_mark_eV": -3.0}, "O 2p": {"electrons_per_atom": 4.9, "centre_eV": -4.08, "lower_mark_eV": -6.9, "upper_mark_eV": -1.4}}, "states_at_the_fermi_level_per_eV_per_atom": 0.33, "mean_states_per_eV_per_atom_in_ranges_from_the_fermi_level": {"−1.5 to 0 eV": 0.32, "−0.3 to 0 eV": 0.22, "0 to 0.3 eV": 0.31, "0 to 1.5 eV": 0.31}, "shares_at_the_fermi_level_percent": {"O 2p": 51, "Mn 3d": 34, "Pb 6s": 6, "Pb 6p": 4, "the rest": 4}, "states_at_the_fermi_level_per_eV_per_atom_of_its_element": {"Pb 6s": 0.1, "Pb 6p": 0.068, "Mn 3d": 0.57, "O 2p": 0.28}}, "structure": {"cell": {"a": 9.96, "b": 5.699, "c": 5.247, "beta": 80.08}, "sites": [["Pb", "4g", 0.3742, 0.25, 0.541], ["Mn", "2e", 0, 0.1255, 0.25], ["Mn", "2e", 0, 0.6252, 0.25], ["O", "2f", 0.5, 0.0024, 0.25], ["O", "2f", 0.5, 0.5023, 0.25], ["O", "4g", 0.0965, 0.1231, 0.8882], ["O", "4g", 0.0972, 0.3756, 0.3795]], "relaxed_in": "r²SCAN+U+rVV10 (U = 1.7 eV on Mn)", "starting_structure": "a calculated one from the Materials Project"}, "ground_state": {"method": "r²SCAN+U+rVV10", "program": "our DFT code", "energy_above_hull_meV_per_atom": 127, "magnetic_order": "ferromagnetic"}, "notes_on_the_results": {"notes": ["Within 1.5 eV of the Fermi level the density of states, per eV and atom and averaged over about 0.1 eV, is highest (0.66) at the upper end of that range. Within 1.5 eV of the Fermi level it is lowest (0.14) at +0.65 eV.", "The remaining notes are on the crystal's structure and ground state.", "The crystal lies 127 meV per atom above another structure of this formula, one from Alexandria in space group R-3.", "The electrons with a U may settle in several states, and this is the lowest that a search found in this cell.", "The crystal comes out as a metal with its U, which suits insulators: a U favours moments, and an order of charges or orbitals that would open a gap can be missed."]}, "run_times": {"this_property": ["Our DFT code, r²SCAN+U+rVV10 single point with density of states (20 atoms, 168 k-points, 1,092-point k-mesh for the density of states, spin-polarised): 2.8 min on 16 vCPUs (AMD EPYC)."]}}